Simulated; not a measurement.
{"material": "amorphous SiO₂/largely crystalline HfO₂ with an oxide layer of 50% Ga and 50% Mo", "family": "dipole layers between amorphous silica and largely crystalline hafnia", "design": {"dopant": "Ga", "codopant": "Mo", "share": 50}, "added_cations_1e14_per_cm2": {"Ga": 3.63, "Mo": 3.63}, "method": "Learned potentials made this structure. NEP89 quenched the two films, and PET-MAD relaxed them, and then, with every mass set to 25 u, melted the middle of the stack at 5000 K, held it at 3200 K for 4.5 ps, cooled it to 1400 K in 9 ps and then to 100 K, and relaxed it. r²SCAN at 500 eV (PAW, Γ point, dipole correction) then relaxed it for up to 12 steps, towards 0.12 eV/Å. Atoms tagged 0 stayed where the potentials put them, and those tagged 2 moved as one body. The undoped stacks' and crystalline oxides' values were calculated beforehand in the DFT code, with the same PAW files. A threshold shift is the vacuum step of a blank, which is the same stack with a layer of HfO₂, less this stack's.", "check_against_measurements": "This method missed its check: for six elements, differences between mean shifts were 0.32 V off, where 0.25 was allowed and predicting no change gives 0.44. That supports a large change's direction, and not its size. The other quantities are unchecked. No measured shift was compared for Ga. No measured shift was compared for Mo.", "limits": "There is no silicon channel, gate metal or fixed charge, and the layer was put at the interface by hand. The potentials have no explicit long-range electrostatics. PET-MAD's energies favour large dipoles more than r²SCAN's do, so it probably exaggerates differences between layers. The slab's free faces can set its gap. The melt's height is fixed by an assumed volume for each oxide, which the added thickness mostly repeats.", "note": "This is one small glass. Its step scatters from glass to glass by 0.6 to 1.2 V, depending on the layer, so only the mean of many is a prediction. A state's shares are as the DFT code divides it among the atoms, and another division would give other shares.", "zero_of_the_shifts": "The blank only adds HfO₂ to HfO₂, which should shift nothing, yet its vacuum step lies 0.26 ± 0.05 V from that of the stack with no layer, for an unknown cause. So the zero of these shifts is unsure by about that much, and those from the blank were mostly more negative than the measured ones.", "threshold_shift_of_all_cells_V": {"mean": -0.004, "standard_error": 0.075, "cells": 128, "mean_from_the_stack_with_no_layer": 0.261}, "r2SCAN": {"vacuum_step_hafnia_less_silica_eV": -1.923, "slab_gap_eV": 2.629, "highest_filled_state_shares": {"O": 0.96, "Si": 0.02, "Hf": 0.0, "Ga": 0.01, "Mo": 0.01}, "lowest_empty_state_shares": {"O": 0.36, "Si": 0.03, "Hf": 0.0, "Ga": 0.01, "Mo": 0.59}, "threshold_shift_V": 0.925, "largest_force_left_eV_per_angstrom": 0.097, "dopants": {"Ga": {"effective_coordination_number": 4.35, "oxygen_bond_angstrom": 1.892, "share_of_its_oxygens_on_Si": 0.47, "share_of_its_oxygens_on_Hf": 0.41}, "Mo": {"effective_coordination_number": 4.47, "oxygen_bond_angstrom": 1.817, "share_of_its_oxygens_on_Si": 0.44, "share_of_its_oxygens_on_Hf": 0.33}}, "Si_O_Si_bridges": 40, "oxygens_on_one_Si": 16, "O_O_bonds": 0}, "structure_from_the_learned_potentials": {"cell_angstrom": [10.5, 10.5, 30.0], "elements": "O O Si Si Si Si O Si O O O Si O O O O O O O O Si Si Si Si O O O O O O O Si O O O O O O Si O Si O O O Si Si Si Si O O Si Si Si O O O Si O O O O O O Si Si Si O O O O O O Hf O O O Hf O Hf O O Hf Hf O Hf O O O O Hf O Hf Hf O O O O O O O O O O O O O O O O Hf O O Hf Hf O Hf O O O O Hf Hf Hf O Hf Hf Hf Hf O O O O O O Hf O O O O Hf Hf O O Hf Ga O O Ga O O Mo O Mo O Mo O O O Ga Mo O O O O O O O O O Ga", "tags": "01000011111001110101001001000010001001101101101111101111101100010011000011211122222122212221112211222121211111121222211212121221121122211211212111111111111111111111111111", "positions_angstrom": [[1.488, 1.186, 7.122], [3.76, 1.279, 10.324], [5.208, 3.607, 6.466], [2.001, 6.512, 8.687], [0.108, 1.765, 7.816], [2.524, 10.424, 6.896], [8.871, 2.746, 11.177], [2.595, 9.643, 13.561], [2.807, 3.345, 12.155], [2.887, 0.791, 13.049], [5.3, 2.718, 12.132], [10.142, 4.735, 8.116], [2.964, 9.984, 8.414], [9.288, 0.11, 10.651], [4.663, 9.332, 10.127], [8.422, 7.556, 13.194], [0.076, 7.246, 5.322], [9.093, 7.913, 10.536], [6.92, 10.474, 6.334], [5.201, 7.582, 11.968], [5.449, 0.636, 6.668], [6.545, 5.991, 6.607], [4.32, 3.921, 11.709], [3.738, 6.014, 6.331], [5.057, 3.62, 8.082], [6.798, 4.112, 10.161], [7.717, 6.801, 5.851], [5.443, 2.107, 5.989], [2.614, 6.814, 5.498], [1.752, 9.341, 5.964], [2.158, 7.121, 10.189], [5.653, 4.68, 9.145], [9.348, 0.839, 7.307], [1.266, 7.563, 7.69], [7.306, 9.326, 14.941], [9.539, 5.99, 7.295], [3.376, 6.123, 7.916], [2.017, 8.95, 12.195], [8.334, 4.194, 10.634], [9.103, 8.836, 6.437], [5.57, 9.064, 11.424], [0.232, 1.822, 9.418], [10.342, 3.314, 7.336], [9.725, 5.449, 14.534], [5.397, 4.611, 15.687], [9.23, 7.217, 6.251], [1.879, 2.184, 12.882], [8.321, 8.084, 14.756], [4.383, 4.663, 10.24], [9.143, 4.473, 9.299], [9.973, 1.583, 10.83], [4.172, 0.146, 9.293], [1.761, 7.392, 11.748], [6.892, 4.459, 15.002], [8.582, 5.457, 11.629], [0.288, 6.867, 12.096], [9.183, 6.958, 11.885], [7.96, 9.428, 8.531], [0.623, 1.691, 11.985], [7.085, 9.286, 11.013], [6.523, 4.466, 6.04], [3.907, 4.44, 5.903], [3.986, 0.092, 6.148], [8.397, 9.336, 10.122], [1.427, 7.761, 6.074], [8.323, 10.082, 7.105], [4.986, 5.125, 12.624], [2.744, 6.577, 12.776], [5.176, 6.732, 6.14], [1.083, 5.178, 8.727], [6.45, 5.825, 8.258], [5.37, 0.556, 8.287], [7.495, 1.91, 20.559], [4.837, 3.067, 15.844], [7.501, 4.278, 22.856], [1.972, 4.104, 16.952], [5.909, 9.816, 19.022], [9.144, 5.658, 20.877], [7.502, 8.059, 24.235], [0.506, 6.812, 22.653], [4.002, 4.283, 22.865], [5.752, 5.394, 23.139], [4.0, 8.062, 24.24], [0.016, 0.684, 16.493], [5.752, 0.15, 23.147], [0.502, 4.282, 22.865], [9.251, 1.513, 24.627], [5.651, 2.935, 20.724], [2.251, 1.518, 24.635], [4.001, 2.814, 24.259], [5.752, 1.515, 24.625], [0.556, 6.866, 20.574], [7.443, 7.137, 20.518], [2.229, 5.701, 21.102], [2.252, 9.21, 24.671], [2.252, 3.962, 24.678], [4.209, 5.416, 14.949], [7.493, 3.421, 19.063], [9.248, 3.958, 24.677], [0.504, 9.536, 22.855], [3.994, 1.564, 22.672], [5.434, 8.187, 20.289], [2.25, 6.767, 24.618], [2.198, 8.09, 20.061], [7.5, 1.56, 22.67], [9.336, 2.908, 20.757], [7.152, 6.053, 18.892], [5.746, 5.677, 20.984], [5.707, 5.248, 17.14], [5.686, 4.409, 19.254], [9.453, 8.152, 20.593], [3.99, 6.812, 22.654], [9.211, 9.731, 19.353], [0.503, 8.06, 24.24], [5.754, 9.206, 24.667], [2.252, 0.156, 23.152], [7.502, 9.533, 22.848], [3.865, 0.02, 19.075], [5.645, 8.543, 17.184], [4.0, 9.537, 22.855], [0.914, 2.612, 16.273], [0.501, 2.813, 24.259], [3.98, 1.653, 20.465], [9.253, 6.763, 24.607], [0.555, 1.712, 20.522], [9.252, 5.394, 23.139], [2.251, 5.4, 23.144], [3.9, 6.913, 20.576], [5.785, 0.406, 20.891], [5.755, 3.96, 24.677], [7.533, 8.554, 19.053], [2.281, 0.437, 21.062], [5.75, 6.766, 24.605], [0.503, 1.565, 22.672], [7.502, 2.811, 24.255], [0.606, 5.548, 19.102], [9.27, 0.424, 21.061], [9.25, 9.203, 24.665], [2.273, 2.896, 20.443], [9.358, 4.31, 19.242], [9.253, 0.15, 23.148], [3.876, 5.582, 19.096], [7.5, 6.806, 22.651], [2.265, 4.255, 18.875], [6.686, 6.973, 17.286], [4.138, 2.995, 18.65], [7.912, 6.891, 15.876], [2.2, 9.734, 19.156], [1.53, 9.832, 14.733], [9.878, 8.83, 17.651], [4.363, 1.567, 16.747], [5.289, 10.155, 12.574], [8.683, 4.704, 15.623], [9.082, 5.07, 17.328], [0.444, 9.492, 16.318], [1.917, 9.122, 17.298], [5.703, 1.04, 17.761], [1.462, 2.583, 14.375], [5.502, 9.096, 15.294], [4.49, 6.657, 13.46], [7.672, 0.536, 19.078], [4.629, 0.308, 15.528], [0.576, 0.151, 19.204], [5.733, 7.307, 14.542], [3.804, 8.686, 14.152], [9.87, 8.514, 15.11], [0.338, 2.946, 18.675], [2.593, 1.459, 16.949], [9.445, 3.075, 15.734], [4.504, 1.14, 11.988]]}, "structure_after_r2SCAN": {"cell_angstrom": [10.5, 10.5, 30.0], "elements": "O O Si Si Si Si O Si O O O Si O O O O O O O O Si Si Si Si O O O O O O O Si O O O O O O Si O Si O O O Si Si Si Si O O Si Si Si O O O Si O O O O O O Si Si Si O O O O O O Hf O O O Hf O Hf O O Hf Hf O Hf O O O O Hf O Hf Hf O O O O O O O O O O O O O O O O Hf O O Hf Hf O Hf O O O O Hf Hf Hf O Hf Hf Hf Hf O O O O O O Hf O O O O Hf Hf O O Hf Ga O O Ga O O Mo O Mo O Mo O O O Ga Mo O O O O O O O O O Ga", "tags": "01000011111001110101001001000010001001101101101111101111101100010011000011211122222122212221112211222121211111121222211212121221121122211211212111111111111111111111111111", "positions_angstrom": [[1.488, 1.186, 7.122], [3.779, 1.356, 10.252], [5.208, 3.607, 6.466], [2.001, 6.512, 8.687], [0.108, 1.765, 7.816], [2.524, 10.424, 6.896], [8.797, 2.713, 11.127], [2.417, 9.875, 13.363], [2.706, 3.543, 12.039], [2.815, 0.992, 12.936], [5.193, 2.953, 12.18], [10.142, 4.735, 8.116], [2.964, 9.984, 8.414], [9.354, 0.079, 10.638], [4.636, 9.384, 10.221], [8.225, 7.664, 13.009], [0.076, 7.246, 5.322], [8.908, 7.884, 10.435], [6.92, 10.474, 6.334], [5.306, 7.821, 12.188], [5.449, 0.636, 6.668], [6.545, 5.991, 6.607], [4.231, 4.13, 11.664], [3.738, 6.014, 6.331], [5.057, 3.62, 8.082], [6.767, 4.092, 10.164], [7.717, 6.801, 5.851], [5.443, 2.107, 5.989], [2.614, 6.814, 5.498], [1.752, 9.341, 5.964], [2.124, 7.164, 10.17], [5.653, 4.68, 9.145], [9.348, 0.839, 7.307], [1.266, 7.563, 7.69], [7.005, 9.465, 14.625], [9.539, 5.99, 7.295], [3.376, 6.123, 7.916], [1.872, 9.15, 11.997], [8.306, 4.184, 10.611], [9.103, 8.836, 6.437], [5.593, 9.272, 11.515], [0.221, 1.841, 9.41], [10.342, 3.314, 7.336], [9.537, 5.666, 14.266], [5.186, 4.664, 15.418], [9.23, 7.217, 6.251], [1.808, 2.379, 12.788], [8.101, 8.288, 14.519], [4.344, 4.755, 10.155], [9.131, 4.479, 9.294], [9.942, 1.591, 10.8], [4.172, 0.146, 9.293], [1.63, 7.567, 11.66], [6.671, 4.607, 14.71], [8.552, 5.448, 11.608], [0.169, 7.032, 12.015], [9.062, 6.986, 11.799], [7.96, 9.428, 8.531], [0.567, 1.793, 11.949], [7.076, 9.532, 11.027], [6.523, 4.466, 6.04], [3.907, 4.44, 5.903], [3.986, 0.092, 6.148], [8.364, 9.382, 10.11], [1.427, 7.761, 6.074], [8.323, 10.082, 7.105], [4.848, 5.432, 12.446], [2.579, 6.819, 12.773], [5.176, 6.732, 6.14], [1.083, 5.178, 8.727], [6.45, 5.825, 8.258], [5.37, 0.556, 8.287], [7.298, 2.278, 20.228], [4.617, 3.152, 15.646], [7.293, 4.66, 22.52], [1.739, 4.489, 16.692], [5.764, 10.178, 18.722], [8.916, 6.04, 20.54], [7.294, 8.44, 23.899], [0.298, 7.194, 22.317], [3.793, 4.665, 22.529], [5.544, 5.776, 22.803], [3.791, 8.443, 23.905], [-0.235, 0.962, 16.212], [5.544, 0.532, 22.812], [0.293, 4.664, 22.529], [9.043, 1.894, 24.292], [5.442, 3.315, 20.433], [2.042, 1.899, 24.299], [3.793, 3.195, 23.923], [5.543, 1.896, 24.289], [0.362, 7.259, 20.237], [7.23, 7.483, 20.186], [2.027, 6.07, 20.754], [2.043, 9.592, 24.336], [2.043, 4.344, 24.342], [3.959, 5.405, 14.667], [7.285, 3.802, 18.789], [9.04, 4.34, 24.341], [0.296, 9.918, 22.519], [3.786, 1.946, 22.336], [5.197, 8.587, 19.99], [2.042, 7.149, 24.282], [2.004, 8.477, 19.729], [7.292, 1.942, 22.334], [9.134, 3.288, 20.46], [6.862, 6.451, 18.535], [5.534, 6.058, 20.661], [5.48, 5.391, 16.838], [5.478, 4.771, 18.951], [9.296, 8.528, 20.312], [3.781, 7.194, 22.319], [9.044, 10.086, 19.062], [0.295, 8.442, 23.904], [5.545, 9.588, 24.331], [2.043, 0.538, 22.817], [7.293, 9.914, 22.513], [3.656, 0.48, 18.615], [5.478, 8.869, 17.009], [3.792, 9.919, 22.519], [0.707, 2.935, 16.111], [0.293, 3.195, 23.924], [3.786, 2.058, 20.152], [9.044, 7.144, 24.271], [0.343, 2.098, 20.196], [9.043, 5.775, 22.803], [2.043, 5.782, 22.808], [3.701, 7.3, 20.244], [5.565, 0.784, 20.566], [5.546, 4.341, 24.342], [7.355, 8.957, 18.863], [2.119, 0.783, 20.699], [5.541, 7.147, 24.27], [0.295, 1.946, 22.336], [7.293, 3.193, 23.92], [0.381, 5.92, 18.784], [9.076, 0.807, 20.749], [9.042, 9.585, 24.329], [2.054, 3.277, 20.154], [9.151, 4.676, 18.943], [9.045, 0.532, 22.812], [3.682, 5.975, 18.756], [7.292, 7.188, 22.315], [2.063, 4.666, 18.598], [6.318, 7.181, 16.846], [3.905, 3.36, 18.384], [7.71, 7.09, 15.608], [2.006, 10.141, 18.839], [1.295, 10.068, 14.468], [9.695, 9.087, 17.41], [4.075, 1.776, 16.722], [5.285, 10.421, 12.598], [8.465, 4.925, 15.329], [8.856, 5.319, 17.028], [0.219, 9.786, 16.058], [1.719, 9.48, 17.027], [5.578, 1.48, 17.63], [1.366, 2.817, 14.253], [5.234, 9.36, 15.11], [4.29, 6.861, 13.441], [7.544, 0.91, 18.764], [4.279, 0.448, 15.577], [0.378, 0.535, 18.899], [5.292, 7.422, 14.85], [3.616, 8.937, 13.977], [9.602, 8.826, 14.864], [0.113, 3.294, 18.372], [2.271, 1.824, 16.879], [9.233, 3.317, 15.453], [4.473, 1.354, 11.926]]}, "run_times": ["melt and quench of 2 cells with the learned potential PET-MAD, 64 runs (170 atoms): 2,516 to 6,238 s each on 4 vCPUs (AMD EPYC, Intel Xeon).", "r²SCAN relaxation, 128 runs (170 atoms): 104 to 777 s each on 16 vCPUs (AMD EPYC, Intel Xeon).", "HSE06 single point, 4 runs (170 atoms): 717 to 987 s each on 16 vCPUs (AMD EPYC, Intel Xeon)."]}